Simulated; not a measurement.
{"formula": "Mg5PdAl", "space_group": "P4/mmm", "property": "electric field gradients and quadrupole couplings", "method": {"name": "r²SCAN", "program": "dft", "known_error": "In our tests on 74 crystals, 83 quadrupole couplings of various elements lay typically 10% from the measured ones, and within 25% four times in five, though small ones can be far off."}, "notes": ["The gradients are for atoms at rest. Vzz is the tensor's principal value of largest size. A coupling is the size of eQVzz/h, for the isotope's tabulated quadrupole moment Q (Stone, IAEA, INDC(NDS)-0833, 2021). A site's number counts its element's sites in the structure's order."], "caution": "Some of these results are doubtful; see the notes after them.", "values": {"sites": {"Mg1": {"Vzz_1e21_V_per_m2": 0.05, "asymmetry": 0.0, "isotope": "25Mg", "quadrupole_coupling_size_MHz": 0.223, "highest_NQR_line_MHz": 0.067}, "Mg2": {"Vzz_1e21_V_per_m2": 1.07, "asymmetry": 0.93, "isotope": "25Mg", "quadrupole_coupling_size_MHz": 5.14, "highest_NQR_line_MHz": 1.38}, "Pd": {"Vzz_1e21_V_per_m2": null}, "Al": {"Vzz_1e21_V_per_m2": -0.61, "asymmetry": 0.0, "Vzz_axis": "along c", "isotope": "27Al", "quadrupole_coupling_size_MHz": 2.15, "highest_NQR_line_MHz": 0.645}}}, "structure": {"cell": {"a": 4.501, "c": 7.035}, "sites": [["Mg", "1a", 0, 0, 0], ["Mg", "4i", 0, 0.5, 0.2889], ["Pd", "1b", 0, 0, 0.5], ["Al", "1c", 0.5, 0.5, 0]], "relaxed_in": "r²SCAN", "starting_structure": "a calculated one from the Alexandria database"}, "ground_state": {"method": "r²SCAN", "program": "dft", "energy_above_hull_meV_per_atom": 71, "magnetic_order": "none"}, "notes_on_the_results": {"notes": ["In 10²¹ V/m², Vzz comes out as −0.08 (asymmetry 0.00) at Pd. That isn't given as a value, since it changes much with the k-points.", "At Al, a coarser mesh of k-points changes the gradient by 9%.", "By Löwdin's projections, Al's p orbital along the axis of Vzz holds 1.26 electrons, and the two across it 1.24 each on average. These counts move charge from anions to cations, so they compare only between sites with like neighbours, and to about 0.03 electron. In our tests an imbalance of under 0.2 electron followed the gradient poorly.", "At Mg1 and Mg2, a coarser mesh of k-points may change the gradient by up to a quarter, or by 0.04 × 10²¹ V/m² where it is small.", "Where the asymmetry is near 1, Vzz's sign and axis say little."]}, "run_times": {"this_property": ["r²SCAN single point with electric field gradients (7 atoms, 2,592 k-points): 9 s on 16 vCPUs (AMD EPYC).", "r²SCAN single point with electric field gradients (7 atoms, 1,372 k-points): 15 s on 4 vCPUs (AMD EPYC).", "r²SCAN single point (7 atoms, 640 k-points): 11 s on 4 vCPUs (AMD EPYC).", "Together these used 4.1 vCPU-minutes."]}}